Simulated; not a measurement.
{"formula": "TbVO4", "space_group": "I4_1/amd", "property": "Seebeck coefficient against doping and temperature", "of": {"carriers": "holes"}, "method": {"name": "Boltzmann equation at a constant relaxation time, on HSE06's bands without spin–orbit coupling, as our own script fitted them to its levels and r²SCAN's", "program": "Our DFT code and BoltzTraP2 26.3.1", "known_error": "In our only tests with gaps over 1 eV in r²SCAN, on three oxides and TiCoSb, whose gaps reach 2.2 eV, it fell short of all 14 measured coefficients, typically by a third. Those tests were with spin–orbit coupling."}, "notes": ["BoltzTraP2 interpolated the bands from 112 k-points that symmetry leaves distinct, and misses further points near the edges by about 1 meV.", "Each mass is that of one parabolic band with as many holes and the same conductivity or Seebeck coefficient.", "The values without an axis are for grains of all orientations side by side.", "While one sign of carrier conducts, the coefficient depends on how the relaxation time changes with energy, and not on its length. The second set of values has scattering in proportion to the density of states, which in doped crystals missed measurements by more, nearly always falling short, and sometimes had the wrong sign.", "Doping only moves the Fermi level in the static crystal's bands, which is crude at 10²¹ per cm³. Phonon drag and polarons are left out, and whether the crystal can be so doped or so heated isn't calculated.", "The remaining notes are on the crystal's structure and ground state.", "Tb is calculated as trivalent, with its 4f electrons held in the core, so their moment and levels are left out. Its PAW file is pslibrary's, regenerated with an added f projector that was set by agreement with VASP.", "Tb's filled 4f level can really lie above the anions' bands, and narrow the gap greatly.", "The gap in r²SCAN is usually too narrow, unless a real 4f level lies inside it."], "caution": "Some of these results are doubtful; see the notes after them.", "structure": {"origin_choice": 2, "cell": {"a": 7.157, "c": 6.291}, "sites": [["Tb", "4a", 0, 0.75, 0.125], ["V", "4b", 0, 0.25, 0.375], ["O", "16h", 0, 0.0667, 0.2015]], "relaxed_in": "r²SCAN", "starting_structure": "a measured one from the Crystallography Open Database"}, "values": {"net_doping_per_cm3": [1e+18, 1e+19, 1e+20, 1e+21], "seebeck_coefficient_microvolt_per_K": {"300 K": [723, 525, 329, 153], "600 K": [832, 634, 436, 246], "900 K": [879, 681, 482, 286]}, "seebeck_coefficient_with_scattering_by_density_of_states_microvolt_per_K": {"300 K": [672, 474, 278, 100], "600 K": [768, 570, 372, 188], "900 K": [830, 632, 434, 244]}, "seebeck_coefficient_by_axis_microvolt_per_K": {"a": {"300 K": [714, 516, 320, 146], "600 K": [823, 624, 427, 239], "900 K": [873, 674, 476, 281]}, "c": {"300 K": [758, 560, 362, 176], "600 K": [858, 660, 462, 267], "900 K": [895, 697, 498, 300]}}, "conductivity_over_relaxation_time_1e18_per_ohm_m_s": {"300 K": [0.007, 0.07, 0.71, 7.1], "600 K": [0.0073, 0.073, 0.73, 7.3], "900 K": [0.0073, 0.073, 0.73, 7.3]}, "conductivity_over_relaxation_time_by_axis_1e18_per_ohm_m_s": {"a": {"300 K": [0.0085, 0.085, 0.84, 8.1], "600 K": [0.0081, 0.081, 0.81, 8.0], "900 K": [0.0078, 0.078, 0.78, 7.7]}, "c": {"300 K": [0.0042, 0.042, 0.43, 5.1], "600 K": [0.0056, 0.056, 0.56, 6.0], "900 K": [0.0062, 0.062, 0.62, 6.3]}}, "fermi_level_below_the_valence_band_top_eV": {"300 K": [-0.15, -0.09, -0.03, 0.05], "600 K": [-0.36, -0.24, -0.12, 0.01], "900 K": [-0.59, -0.41, -0.24, -0.05]}, "conductivity_mass_in_electron_masses": {"300 K": [4.0, 4.0, 4.0, 3.9], "600 K": [3.9, 3.9, 3.9, 3.8], "900 K": [3.9, 3.9, 3.9, 3.9]}, "seebeck_mass_in_electron_masses": {"300 K": [5.9, 5.9, 5.9, 6.3], "600 K": [6.9, 6.9, 6.9, 7.1], "900 K": [6.6, 6.6, 6.6, 6.6]}, "highest_power_factor_over_relaxation_time_1e10_W_per_m_K2_s": {"300 K": 17, "600 K": 44, "900 K": 60}, "doping_at_that_power_factor_per_cm3": {"300 K": 1e+21, "600 K": 1e+21, "900 K": 1e+21}, "seebeck_coefficient_at_that_power_factor_microvolt_per_K": {"300 K": 153, "600 K": 246, "900 K": 286}, "gap_of_these_bands_eV": 4.49}, "ground_state": {"method": "r²SCAN", "program": "our DFT code", "energy_above_hull_meV_per_atom": 0, "magnetic_order_without_4f_moments": "none"}, "notes_on_the_results": {"notes": ["The bands are r²SCAN's, corrected by a fit to HSE06's own levels at 57 k-points. Near the edges the fit misses a point that is left out of it by about 1 meV, on average.", "The bands have a gap of 4.49 eV, against a gap of 3.34 eV in r²SCAN. The 4f electrons of Tb are held in the core. That leaves out their moments, which would scatter the carriers, and their levels, which may lie in the gap and trap them.", "Within 0.3 eV of their top, the valence bands have maxima at Γ (one valley) and at a point near k = (0, 0, 0.38) (2 valleys, shared by 2 bands, 0.14 eV lower). Here k is in the reciprocal axes of the conventional cell. Valleys with a barrier of under 15 meV between them count as one.", "These bands leave out spin–orbit coupling, which our DFT code can't give with the PAW files that we made to hold 4f in the core. It would change the coefficient wherever it splits or moves a band's edge. In VASP's r²SCAN, the bands have a gap of 3.34 eV with it, and a gap of 3.34 eV without.", "The highest power factor is sought among the dopings of 10¹⁷ to 10²¹ per cm³ that give the coefficient the carriers' own sign, and leave the Fermi level within 0.5 eV of the gap. At 300, 600 and 900 K it is still rising at one of those limits.", "The remaining notes are on the crystal's structure and ground state.", "An estimate puts this formula's other structure higher. It rests on a stored DFT result in our DFT code's r²SCAN+rVV10, shifted by a fit to the scale of our DFT code's r²SCAN. Only the shift depends on a structure that a learned potential relaxed."]}, "run_times": {"this_property": ["Our DFT code, r²SCAN single point with band energies, 3 runs (12 atoms, 4×4×4 k-mesh): from 11 s (bands at 9 k-points) to 28 s (bands at 104 k-points) on 4 vCPUs (Intel Xeon), summing to 54 s.", "Gaussian-process model of a hybrid's correction to the bands, 3 runs: 1 to 2 s each on 4 vCPUs, summing to 4 s.", "Our DFT code, HSE06 single point with band energies, 2 runs (12 atoms, 32 k-points, light settings): 68 s (bands at 28 k-points) and 82 s (bands at 20 k-points) on 16 vCPUs.", "BoltzTraP2, band interpolation and Boltzmann transport (12 atoms, 12 bands, 112 irreducible k-points): 7 s on 4 vCPUs (AMD EPYC).", "BoltzTraP2, band interpolation and search for valleys (12 atoms, 12 bands, 112 irreducible k-points): 2 s on 4 vCPUs (AMD EPYC).", "Together these used 44 vCPU-minutes."]}}